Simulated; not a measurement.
{"formula": "CaFeO2I", "space_group": "C2/m", "property": "refractive index and optical absorption", "method": {"name": "r²SCAN+U by independent particles, moved to HSE06's gap, without excitons, local fields, phonons or spin–orbit coupling", "program": "dft", "known_error": "We have no test on magnets, and in our tests on 54 other crystals with direct gaps over 1.2 eV, it missed the refractive index measured below the gap by 3% on average."}, "notes": ["In a magnet one shift for all transitions is crude, and those within an ion's own shell, which colour many such crystals, are missing. Its magnetic order, with its orbitals, has less symmetry than the given structure, and so adds to any difference between polarisations. Domains, or warmth, would average that part out. Local fields would lower the index and the absorption most for light polarised perpendicular to its layers. In our tests on four layered semiconductors, that index less the one within the layers was 0.2 to 0.6 too high, so a large birefringence may be half the real one, and a small one many times too small or of the wrong sign. If p, d or f levels of I form a band edge, spin–orbit coupling mixes them, which can brighten a weak or forbidden transition, though not one that parity forbids, and can shrink the spread between polarisations.", "Spin–orbit coupling, which is left out, narrows the band gap by an estimated 0.08 eV, and may move the onsets by as much.", "The onsets share the error of HSE06's gap. In our tests on 44 magnetic insulators of 3d metals, HSE06 missed the measured gap, mostly an edge of absorption, by 0.7 eV on average, and was usually too wide.", "The remaining notes are on the crystal's structure and ground state.", "In our tests on oxides, the gap in r²SCAN with a U missed measured ones by 0.5 eV on average, and was about as often too wide as too narrow.", "r²SCAN+U can choose the wrong magnetic order, or give one to a crystal that really has none."], "caution": "The crystal's structure or ground state is in some doubt; see the notes after the results.", "structure": {"cell": {"a": 9.971, "b": 3.955, "c": 10.973, "beta": 100.94}, "sites": [["Ca", "4i", 0.0919, 0, 0.2239], ["Fe", "4i", 0.3618, 0, 0.0001], ["O", "4i", 0.1769, 0, 0.036], ["O", "4i", 0.4802, 0, 0.8731], ["I", "4i", 0.1712, 0, 0.6522]], "relaxed_in": "r²SCAN+U (U = 2.5 eV on Fe)", "starting_structure": "a calculated one from the Open Quantum Materials Database"}, "values": {"refractive_index_at_long_wavelengths": 1.98, "electronic_permittivity": 3.91, "refractive_index_at_589_nm": 2.06, "refractive_index_at_589_nm_by_polarisation": {"along c": 1.98, "at 20° from b": 2.09, "at 22° from a": 2.11}, "birefringence_at_long_wavelengths": 0.113, "birefringence_at_589_nm": 0.127, "abbe_number": null, "onset_of_direct_absorption_at_1_per_μm_eV": 3.19, "onset_above_band_gap_eV": 0.82, "onset_of_direct_absorption_at_10_per_μm_eV": 3.6, "direct_absorption_at_589_nm_per_μm": 0, "efficiency_of_an_ideal_solar_cell_0.5_μm_thick_by_direct_absorption_percent": 4.7}, "ground_state": {"method": "r²SCAN+U", "program": "dft", "energy_above_hull_meV_per_atom": 28, "magnetic_order": "antiferromagnetic"}, "notes_on_the_results": {"notes": ["Every transition is moved up by 0.69 eV, which makes the least direct gap 2.47 eV, as in HSE06. The band gap in HSE06 is 2.36 eV, and without phonons nothing is absorbed between the two.", "The transition across r²SCAN+U's least direct gap is forbidden or nearly so: its Kane energy 2|p|²/m is under 0.01 eV. No transition at that point up to 3.0 eV higher has a mean Kane energy of 1 eV.", "Direct absorption that is under 1 per μm, but can still matter in a thick piece, begins at the least direct gap of 2.47 eV.", "Some polarisation reaches 1 per μm at 3.05 eV, and at 3.25 eV all of them do, a spread of 0.20 eV. The first polarisation lies at 10° from b and the last at 28° from a, 61° apart. In between, the strongest absorption falls back to 1.0 per μm, at 3.10 eV.", "Up to 9 eV, the mean ε₂, smoothed by 0.1 eV, has peaks of 2.4 at 5.1 eV and 7.3 at 7.2 eV.", "The mean index rises by 0.0769 from 656 to 486 nm, for an Abbe number of 13.8, which doesn't count, since the crystal absorbs at or near those wavelengths.", "Sunlight (AM1.5G) offers 8.0 mA/cm² above the band gap of 2.36 eV, of which a film 500 nm thick on a mirror, with no reflection at its front, absorbs 2.5 by direct transitions. With only the radiative loss of a perfect absorber with that gap, a film's efficiency would be 4.7%.", "The remaining notes are on the crystal's structure and ground state.", "The crystal's relaxation moved far from the starting structure."]}, "run_times": {"this_property": ["HSE06 single point with band energies (20 atoms, 18 k-points, bands at 7 k-points, spin-polarised): 57 s on 16 vCPUs (Intel Xeon).", "r²SCAN+U single point with independent-particle optics (20 atoms, 105 k-points, 231 bands, k·p interpolation between the k-points, spin-polarised): 5.3 min on 16 vCPUs (Intel Xeon).", "r²SCAN+U single point with independent-particle optics (20 atoms, 105 k-points, 1 k-point for the optics, 73 empty bands, spin-polarised): 38 s on 16 vCPUs (AMD EPYC).", "Together these used 1.8 vCPU-hours."]}}